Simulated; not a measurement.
{"formula": "Zr2CuZn3", "space_group": "Pmm2", "property": "surface energy and work function", "of": {"face": "(0 0 1)", "terminations": ["Zn, with Zr at 1.32 Å and Zn at 2.48 Å beneath it as cut", "Zn, with Zr at 1.30 Å and Cu at 2.46 Å beneath it as cut"]}, "method": {"name": "r²SCAN on a slab", "program": "dft", "known_error": "In our r²SCAN tests, work functions were 0.2 eV too low on average and up to 0.7 (37 faces of 16 crystals), and five elements' mean surface energies within 21% of measurement; compounds' are untested."}, "notes": ["The surface stress is rough: in our test on one face of a metal, it went from 0.8 to 1.9 N/m with the mesh and the thickness.", "The cut breaks 29.7 Zr–Zn (2.98 to 3.00 Å) and 14.9 Zn–Zn (2.46 Å) bonds per nm², for the two new faces together.", "The slab's two sides differ, so its energy and stress are their means, and any pair of numbers is in the order of the terminations.", "The slab is bare and stoichiometric. A learned potential (PET-OMat) chose its cut and starting positions, from which r²SCAN relaxed it, with its middle held. A reconstruction may have been missed, and no other thickness was tried."], "caution": "Some of these results are doubtful; see the notes after them.", "structure": {"cell": {"a": 3.154, "b": 4.27, "c": 7.408}, "sites": [["Zr", "1a", 0, 0, 0], ["Zr", "1b", 0, 0.5, 0.4798], ["Cu", "1c", 0.5, 0, 0.3242], ["Zn", "1c", 0.5, 0, 0.656], ["Zn", "1d", 0.5, 0.5, 0.1557], ["Zn", "1d", 0.5, 0.5, 0.8213]], "relaxed_in": "r²SCAN", "starting_structure": "a calculated one from the Alexandria database", "slab": {"atoms": 12, "thickness_A": 14.8, "surface_cell": {"a": 3.15, "b": 4.27, "gamma": 90.0}}}, "values": {"mean_surface_energy_J_per_m2": 1.83, "work_function_eV": [4.65, 4.65], "mean_tensile_surface_stress_averaged_over_directions_N_per_m": 2.7, "outer_atoms_move_out_from_slab_middle_A": [{"Zn": 0.05}, {"Zn": 0.0}]}, "ground_state": {"method": "r²SCAN", "program": "dft", "energy_above_hull_meV_per_atom": 49, "magnetic_order": "ferromagnetic", "kind_of_order_is_decided_in_this_method": false}, "notes_on_the_results": {"notes": ["The slab loses the crystal's weak moments, of up to 0.23 μB, so its energy is counted from the crystal without them. A run can lose moments even where they would lower its energy, so a slab with moments may be lower.", "Another cut of this face gives 1.82 J/m², as the mean of its two sides.", "The remaining notes are on the crystal's structure and ground state.", "The magnetic order is undecided, since the lowest states are too close to rank with confidence. DFT often gives a metal weak moments that the real one lacks, so this one's may not be real."]}, "run_times": {"this_property": ["The learned potential PET-OMat, first guess at the structure, which DFT may not use (6 atoms): 12 s on 4 vCPUs (AMD EPYC).", "The learned potential PET-OMat, screening and relaxations of candidate slabs, 3 runs (at most 96 atoms): from 29 s (1 face) to 2.9 min (12 faces) on 16 vCPUs, summing to 4.0 min.", "r²SCAN relaxation in a fixed cell, 6 runs (spin-polarised, cell with vacuum): from 76 s (12 atoms, 108 k-points, 4 steps) to 7.5 min (30 atoms, 36 k-points, 5 steps) on 16 vCPUs (Intel Xeon), summing to 20 min.", "r²SCAN single point, 9 runs: from 22 s (6 atoms, 2,106 k-points) to 7.6 min (24 atoms, 126 k-points, spin-polarised, cell with vacuum) on 16 vCPUs (Intel Xeon), summing to 26 min.", "Together these used 13 vCPU-hours.", "These runs were for 4 cuts of its faces together."]}}